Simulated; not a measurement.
{"material": "rutile TiO₂ with 1 Mg for Ti and 1 O vacancy in 8 formula units, in the lowest arrangement found, as a (110) film at 0% biaxial strain", "wanted": "its permittivity, soft modes and gap, as a capacitor's dielectric", "series": ["rutile TiO₂ with 1 Mg for Ti and 1 O vacancy in 8 formula units, in the lowest arrangement found, as a (110) film under biaxial strain: the strain changes", "rutile TiO₂ with 1 Mg for Ti and 1 O vacancy in 8 formula units, in the lowest arrangement found, as a (hkl) film at 0% biaxial strain: the film's plane changes"], "method": "Plane-wave PAW DFT in VASP 6.6.1 (a patched build, r10), at 0 K and without spin, in a neutral periodic cell, Ti₇MgO₁₅. It has a cutoff of 600 eV, mostly the GW potentials, a correction for Pulay stress, and 16 k-points, moved a quarter of a step off Γ. The learned potential PET-MAD relaxed all 5 distinct arrangements of the added and missing atoms, and the film keeps the stress-free cell's. It then searched for distortions from 33 shaken starts, and PBEsol relaxed its lowest minimum. The arrangements had two searches, of which the second and longer favoured symmetric ones, and replaced the first only if PBEsol put it 3 meV per formula unit lower. Each functional relaxed the atoms and the lattice itself, and went on downhill wherever a vibration at Γ was unstable, alone or with a strain, whose stiffness was taken from the learned potential. So only distortions with this cell's period were tried. The film is a bulk cell with no surfaces, which can stretch and shear out of its plane. Its strain is counted from the stress-free cell's lattice in the same functional, with the shear that its dopants' order gives it, and is positive in tension. Force constants are by central differences: along all 66 directions in PBEsol, and along the soft and polar ones (11 in r²SCAN+rVV10 and 12 in the LDA) in the others, with PBEsol's between the rest. Optical permittivities and Born charges are by perturbation theory, which VASP doesn't have for meta-GGAs. So each permittivity that is labelled r²SCAN+rVV10 has that functional's structure and forces, but PBEsol's optical part and Born charges on that structure. For fields of 1 MV/cm, the atoms are relaxed at fixed strain under the field's forces on their zero-field Born charges, with the symmetry that the field leaves. Gaps are on a finer mesh through Γ. A hybrid's is for the r²SCAN+rVV10 structure, as PBEsol's gap there plus the hybrid's change from it on a coarse mesh. The dielectric-dependent hybrid is PBE0 with its share of exact exchange set to 1 over PBEsol's mean optical permittivity there.", "definitions": "Permittivities are relative and at fixed strain, for one domain with classical ions at 0 K, and have no part from moving walls, hopping defects or carriers. a, b and c are the conventional axes of the ideal rutile structure, as this cell deforms them. Where it shears them, values along a, b and c are along the three perpendicular directions that lie nearest to them. A mean is a third of the trace. A numerical range is for every force constant being 0.1 eV/Å² stiffer or softer, and a permittivity is given as over a value where a direction that carries a dipole is too flat to resolve. The permittivity between two fields is the change in electric displacement over the change in field, each applied to the relaxed cell. An axis's soft mode is the lowest transverse vibration that gives at least a tenth of the ions' permittivity along it, or else the one that gives most. Where several give about a tenth, a slight change in the forces can change which that is. Even with no strain, a film's plane can split equal vibrations, and so their share. A negative frequency is an imaginary one. A polar distortion is one that allows a polarisation which the ions on their ideal sites wouldn't, and may be only a dopant's off-centring. Shifts are from the nearest ideal sites, less the anions' mean shift. Their polarisation has no part from the electrons, and includes that of the atoms that move around a dopant or vacancy, which isn't ferroelectricity. Space groups hold within 0.012 Å, and coordinations are Hoppe's effective ones. A cell's framework is the bonds of the cations on Ti's sites, up to 1.3 times each one's mean length. The cell counts as its phase while it keeps most of the ideal framework's bonds, gains few others, and keeps roughly its shape, so it may be tilted, distorted, or rebuilt around a dopant.", "known_errors": ["Against measurements, where the first method is judged by marks that were set beforehand. In these checks alone, a cell with any polar distortion counts as having a 1/ε of 0, since none of the measured crystals is ferroelectric.", "1/ε of rutile, anatase, SnO₂ and GeO₂ at room temperature, in r²SCAN+rVV10, PBEsol and the LDA: 7 values are off by a mean 27%, 31% and 21%, or with signs −23%, −31% and −19% (mark 20%). That misses.", "1/ε of rutile, titanates and BaZrO₃ under 50 K, in r²SCAN+rVV10, PBEsol and the LDA: 6 values are off by a mean 32%, 49% and 31%, or with signs −27%, −49% and −2.7% (mark 20%). That misses.", "1/ε between undoped oxides or their axes, in r²SCAN+rVV10, PBEsol and the LDA: 20 changes are off by 23%, 24% and 26% of their mean size (mark 50%); the sign is right in 20, 20 and 20 of 20 (mark 80%). That passes. Scored again afterwards, with each polar cell's own permittivity: 20 changes are off by 24%, 26% and 26% of their mean size; the sign is right in 20, 19 and 20 of 20.", "1/ε with doping or alloying, in rutile, perovskites and MgO, where Al in rutile has only a sign, in r²SCAN+rVV10, PBEsol and the LDA: 7 changes are off by 132%, 122% and 136% of their mean size (mark 50%); the sign is right in 8, 5 and 7 of 10 (mark 80%). That misses. Scored again afterwards, with each polar cell's own permittivity: 7 changes are off by 62%, 72% and 63% of their mean size; the sign is right in 8, 6 and 7 of 10.", "Anatase's soft mode under strain, with no measurement on strained rutile, in r²SCAN+rVV10, PBEsol and the LDA: 3 changes are off by 113%, 121% and 62% of their mean size (mark 50%); the sign is right in 3, 3 and 3 of 3 (mark 100%). That misses.", "SrTiO₃'s permittivity between ±1 MV/cm at room temperature, from a fit that is probably extrapolated, and which of two directions in rutile a field lowers more, in r²SCAN+rVV10, PBEsol and the LDA: 1 value is off by 39%, 54% and 17%, or with signs 39%, 54% and 17% (mark 30%); the sign is right in 1, 1 and 1 of 1 (mark 100%). That misses.", "Undoped oxides' soft modes at room temperature, in r²SCAN+rVV10, PBEsol and the LDA: 11 values are off by a mean 17%, 27% and 15%, or with signs −14%, −27% and −9% (mark 15%). That misses.", "Lattice constants from rutile to RuO₂, IrO₂ and SnO₂, in r²SCAN+rVV10, PBEsol and the LDA: 6 changes are off by 10%, 17% and 16% of their mean size (mark 20%); the sign is right in 6, 6 and 6 of 6 (mark 100%). That passes.", "Undoped oxides' lattice constants at room temperature, in r²SCAN+rVV10, PBEsol and the LDA: 12 values are off by a mean 0.2%, 0.3% and 1.2%, or with signs −0.2%, −0.3% and −1.2% (mark 0.5%). That passes.", "Undoped oxides' optical permittivity, which for the first method is PBEsol's on its structure, in r²SCAN+rVV10, PBEsol and the LDA: 7 values are off by a mean 15%, 16% and 15%, or with signs 15%, 16% and 15% (mark 10%). That misses.", "Undoped oxides' gaps, mostly optical ones, in HSE06, the dielectric-dependent hybrid, r²SCAN+rVV10, PBEsol and the LDA: 18 values are off by a mean 8%, 6%, 29%, 42% and 40%, or with signs −2.6%, 3.0%, −29%, −42% and −40% (mark 10%); 11 changes are off by 38%, 20%, 38%, 48% and 43% of their mean size (mark 50%); the sign is right in 10, 11, 10, 9 and 10 of 11 (mark 80%). That passes.", "Undoped rutile TiO₂ is much too soft here. Its permittivity in r²SCAN+rVV10 is about 270 along a and 440 along c, against a measured 90 and 167 at room temperature, and 115 and 251 at 4 K (Samara and Peercy). So it probably turns polar too readily with strain or dopants. In PBEsol even the stress-free crystal distorts, by its vibration at (½, ½, ¼), which the real one doesn't.", "A ferroelectric cell's permittivity is that of one frozen domain. So a dopant or strain that makes it more polar can lower it here, and yet raise it at room temperature, by bringing the Curie point nearer. No such permittivity has a check against measurements.", "A finer k-mesh moved a soft mode's force constant by up to 0.1 eV/Å² in rutile, anatase and SrTiO₃, which is about 3% of a permittivity of 100, and 30% of one of 1,000. Equivalent axes can differ by as much. Four cases were repeated whole on finer meshes, which moved their gaps by under 1%.", "In the first 63 repeats in Quantum ESPRESSO, with other potentials, PBEsol's 1/ε differed by a median 3%. Soft crystals differed more: KTaO₃'s permittivity was about 330 here and 2,500 there, and BaO's 109 and 75.", "A doped cell is one arrangement, and not an average over them. So the arrangement, and the cell's shape, can decide the sign of a change, and of a trend with the share.", "The learned potential slightly favours polar forms. Of the first 135 cells that were searched again from another seed, two ended lower, by 1 and 4 meV per formula unit. "], "doubts": ["Some of these results are doubtful; see the notes after them."], "static_permittivity_normal_to_the_film": {"r²SCAN+rVV10": 69.2, "PBEsol": 75.3, "LDA": 65.1}, "static_permittivity_along_a_b_c": {"r²SCAN+rVV10": [69.2, 69.2, 98.3], "PBEsol": [88.6, 88.6, 137], "LDA": [63.0, 63.0, 85.6]}, "mean_static_permittivity": {"r²SCAN+rVV10": 78.9, "PBEsol": 105, "LDA": 70.5}, "principal_static_permittivities": {"r²SCAN+rVV10": [66.1, 69.2, 101], "PBEsol": [71.7, 102, 141], "LDA": [60.9, 62.4, 88.2]}, "optical_permittivity_along_a_b_c": {"PBEsol on the r²SCAN+rVV10 structure": [6.05, 6.05, 6.85], "PBEsol": [6.0, 6.0, 6.83], "LDA": [6.1, 6.1, 6.91]}, "normal to the film": {"static_permittivity's_numerical_range": {"r²SCAN+rVV10": [66.8, 71.8], "PBEsol": [72.4, 78.6], "LDA": [63.0, 67.4]}, "permittivity_between_fields_of_±1_MV_per_cm": {"r²SCAN+rVV10": 74.2, "PBEsol": 81.9, "LDA": 65.2}, "polarisation_gained_in_each_field_uC_per_cm2": {"r²SCAN+rVV10": [7.64, 5.32], "PBEsol": [8.59, 5.73], "LDA": [6.19, 5.19]}, "energy_stored_in_each_field_J_per_cm3": {"r²SCAN+rVV10": [4.12, 2.54], "PBEsol": [4.69, 2.73], "LDA": [3.16, 2.52]}}, "soft_mode_along_a_b_c_per_cm": {"r²SCAN+rVV10": [90, 90, 116], "PBEsol": [32, 32, 88], "LDA": [91, 91, 120]}, "its_share_of_the_ions'_permittivity": {"r²SCAN+rVV10": [0.12, 0.12, 0.31], "PBEsol": [0.22, 0.22, 0.29], "LDA": [0.12, 0.12, 0.11]}, "the_cell's_lowest_and_highest_optical_vibration_per_cm": {"PBEsol": [32, 846]}, "gap_eV": {"r²SCAN+rVV10": 2.58, "PBEsol": 2.21, "LDA": 2.19, "HSE06": 3.78, "dielectric-dependent hybrid": 3.65}, "dielectric-dependent_hybrid's_share_of_exact_exchange": 0.158, "space_group": {"r²SCAN+rVV10": "Cm, whose arrangement is itself polar", "PBEsol": "Cm, whose arrangement is itself polar", "LDA": "Cm, whose arrangement is itself polar"}, "a_b_c_A": {"r²SCAN+rVV10": [4.599, 4.599, 2.982], "PBEsol": [4.61, 4.61, 2.974], "LDA": [4.565, 4.565, 2.952]}, "angles_deg": {"r²SCAN+rVV10": [89.9, 89.9, 88.5], "PBEsol": [89.9, 89.9, 88.4], "LDA": [89.9, 89.9, 88.5]}, "volume_per_formula_unit_A3": {"r²SCAN+rVV10": 31.53, "PBEsol": 31.59, "LDA": 30.76}, "mean_polar_shift_of_Ti_along_a_b_c_A": {"r²SCAN+rVV10": [0.0, 0.0, -0.09], "PBEsol": [-0.001, -0.001, -0.099], "LDA": [0.004, 0.004, -0.094]}, "polarisation_of_the_ions'_shifts_by_formal_charges_uC_per_cm2": {"r²SCAN+rVV10": 14.5, "PBEsol": 16.1, "LDA": 15.5}, "as_a_film": {"normal_along_a_b_c": [0.71, 0.71, 0.0], "mean_stress_in_the_plane_GPa": {"r²SCAN+rVV10": 0.0, "PBEsol": 0.0, "LDA": 0.0}, "energy_over_the_stress-free_cell_meV_per_formula_unit": {"r²SCAN+rVV10": 0.0, "PBEsol": 0.0, "LDA": 0.0}}, "what_explains_them_in_r²SCAN+rVV10": {"by_element": {"Mg": {"mean_bond_A": 1.989, "shortest_bond_A": 1.973, "coordination": 5.0, "largest_shift_A": 0.14, "mean_PBEsol_born_charge_along_a_b_c_e": [2.36, 2.36, 2.37]}, "Ti": {"mean_bond_A": 1.931, "shortest_bond_A": 1.745, "coordination": 5.4, "largest_shift_A": 0.4, "mean_PBEsol_born_charge_along_a_b_c_e": [5.5, 5.5, 6.42]}, "O": {"largest_shift_A": 0.19, "mean_PBEsol_born_charge_along_a_b_c_e": [-2.72, -2.72, -3.15]}}, "framework's_bonds": {"ideal": 45, "lost": 0, "new": 0}, "cations_on_the_sites_beside_each_anion_vacancy": ["Mg Ti Ti"], "valence_edge": {"over_the_mean_potential_at_the_oxygen_cores_eV": 122.61, "elements'_shares": {"O": 0.97}}, "conduction_edge": {"over_the_mean_potential_at_the_oxygen_cores_eV": 125.18, "elements'_shares": {"Ti": 0.94, "O": 0.06}}}, "changes": {"from": "rutile TiO₂ with 1 Mg for Ti and 1 O vacancy in 8 formula units, in the lowest arrangement found, stress-free", "1000 over the mean static permittivity": {"r²SCAN+rVV10": 0.0, "PBEsol": -0.1, "LDA": 0.0, "methods_agree_on_the_sign": "too close to tell"}, "the gap, in eV": {"r²SCAN+rVV10": 0.0, "PBEsol": 0.0, "LDA": 0.0, "HSE06": 0.0, "dielectric-dependent hybrid": 0.0, "methods_agree_on_the_sign": "too close to tell"}}, "r²SCAN+rVV10_structure": {"cell_A": [[4.658, 4.658, 0.004], [4.54, -4.54, 0.0], [-4.601, -0.062, -5.967]], "fractional_positions": {"Mg": "0.3521 0.8631 0.7262", "Ti": "0.1221 0.6327 0.2653; 0.8954 0.3899 0.7798; 0.2328 0.2530 0.5060; 0.6213 0.1471 0.2941; 0.0622 0.0004 0.0007; 0.7353 0.7474 0.4949; 0.4987 0.4942 0.9884", "O": "0.3758 0.1816 0.7470; 0.3758 0.5653 0.7470; 0.0298 0.7378 0.4756; 0.4406 0.7393 0.4785; 0.1138 0.3101 0.2375; 0.1138 0.9275 0.2375; 0.1974 0.4986 0.9972; 0.8760 0.0699 0.7565; 0.8760 0.6866 0.7565; 0.5515 0.2553 0.5106; 0.9429 0.2530 0.5060; 0.6266 0.4199 0.2448; 0.3362 0.0039 0.0078; 0.6266 0.8249 0.2448; 0.8023 0.4986 0.9972"}}, "notes_on_the_results": {"doubts": ["The dopants have one of several orientations to the film, the same at every strain. In the stress-free cell, PBEsol's permittivity is 75.4 normal to this plane, and 75.4 to 99.3 over the planes that are equivalent without dopants or distortions.", "In r²SCAN+rVV10, PBEsol and the LDA the cell is polar, so its permittivity may be a frozen ferroelectric's, and far from that at room temperature."]}, "run_times": ["a search with the learned potential PET-MAD, 2 runs (23 atoms): 64 to 69 s each on 16 vCPUs (AMD EPYC, Intel Xeon).", "a search with the learned potential PET-MAD (23 atoms): 130 s on 32 vCPUs (AMD EPYC).", "PBEsol relaxation in VASP, 6 runs (23 atoms): 210 to 376 s each on 16 vCPUs (AMD EPYC, Intel Xeon).", "PBEsol forces on displaced atoms in VASP, 12 runs (23 atoms): 739 to 1,257 s each on 16 vCPUs (AMD EPYC, Intel Xeon).", "r²SCAN+rVV10 relaxation in VASP, 2 runs (23 atoms): 977 to 1,300 s each on 16 vCPUs (AMD EPYC).", "PBEsol permittivity and Born charges by perturbation theory in VASP, 3 runs (23 atoms): 821 to 935 s each on 16 vCPUs (AMD EPYC, Intel Xeon).", "r²SCAN+rVV10 forces on displaced atoms in VASP, 8 runs (23 atoms): 649 to 1,053 s each on 16 vCPUs (AMD EPYC).", "r²SCAN+rVV10 relaxation under constant forces in VASP, 2 runs (23 atoms): 1,195 to 1,490 s each on 16 vCPUs (AMD EPYC, Intel Xeon).", "r²SCAN+rVV10 levels on a fine mesh in VASP (23 atoms): 421 s on 16 vCPUs (AMD EPYC).", "PBEsol relaxation under constant forces in VASP, 2 runs (23 atoms): 247 to 310 s each on 16 vCPUs (AMD EPYC, Intel Xeon).", "PBEsol levels on a fine mesh in VASP, 3 runs (23 atoms): 230 to 324 s each on 16 vCPUs (AMD EPYC).", "LDA relaxation in VASP, 2 runs (23 atoms): 362 to 546 s each on 16 vCPUs (AMD EPYC).", "LDA forces on displaced atoms in VASP, 4 runs (23 atoms): 150 to 1,454 s each on 16 vCPUs (AMD EPYC).", "LDA permittivity and Born charges by perturbation theory in VASP (23 atoms): 1,020 s on 16 vCPUs (AMD EPYC).", "LDA relaxation under constant forces in VASP, 2 runs (23 atoms): 189 to 267 s each on 16 vCPUs (AMD EPYC, Intel Xeon).", "LDA levels on a fine mesh in VASP (23 atoms): 222 s on 16 vCPUs (AMD EPYC).", "HSE06 single point in VASP, 2 runs (23 atoms): 557 to 576 s each on 32 vCPUs (AMD EPYC).", "dielectric-dependent hybrid single point in VASP (23 atoms): 334 s on 32 vCPUs (Intel Xeon)."]}